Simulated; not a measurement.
{"material": "amorphous Ga₇₆Zn₂₄ oxide", "nominal_atomic_percent": {"Ga": 31.93, "O": 57.98, "Zn": 10.08}, "how_its_cells_were_made": "The learned potential PET-MAD-S 1.6 cooled 6 melts of about 100 atoms (starting temperature 2900 to 3300 K) at 64 to 74 K/ps, with its pressure corrected to DFT's, to 45% of their starting temperature, and then to 300 K in a few ps. VASP, in r²SCAN+rVV10 without spin, then relaxed each glass's atoms and volume at 0 K. Springs kept the hot anions from pairing. So fast a quench leaves more disorder than a real glass has, and the composition may really crystallise or unmix.", "cell": "Number 3 of 6. One cell's values scatter about the glass's.", "atoms_in_the_cell": {"Ga": 32, "O": 58, "Zn": 10}, "structure": {"method": "A learned potential's quench, last relaxed in r²SCAN+rVV10 by our DFT code.", "cubic_cell_side_angstrom": 10.656, "positions_angstrom": {"Ga": [[1.99, 3.59, 0.42], [0.64, 8.8, 7.91], [8.95, 7.52, 6.74], [2.82, 7.43, 5.12], [9.85, 3.56, 2.33], [7.21, 2.2, 2.04], [0.2, 0.74, 1.06], [4.53, 8.96, 0.08], [1.36, 8.44, 0.27], [1.8, 5.29, 2.7], [2.92, 4.49, 5.15], [6.78, 6.88, 9.02], [3.78, 8.27, 7.98], [7.86, 4.33, 4.79], [3.98, 1.63, 1.96], [0.74, 2.83, 8.66], [9.75, 10.43, 5.86], [5.81, 10.11, 2.48], [4.26, 10.28, 4.98], [1.51, 5.63, 7.9], [1.8, 0.35, 6.63], [6.84, 9.63, 5.48], [3.91, 2.29, 7.11], [8.44, 3.52, 9.96], [9.36, 4.44, 7.3], [5.12, 2.98, 10.16], [6.02, 6.66, 6.0], [5.51, 2.45, 4.54], [9.51, 6.73, 9.69], [6.95, 7.21, 1.46], [1.13, 1.95, 3.9], [9.13, 0.55, 8.96]], "O": [[7.48, 0.42, 8.23], [0.95, 1.92, 10.53], [1.26, 9.52, 9.51], [1.63, 4.3, 9.4], [3.05, 4.75, 1.51], [2.97, 6.65, 8.49], [3.97, 9.9, 9.19], [2.91, 9.12, 4.35], [0.58, 0.77, 5.26], [10.61, 7.25, 0.42], [6.39, 5.46, 4.69], [5.61, 2.35, 6.32], [7.73, 6.49, 10.59], [5.52, 6.23, 1.79], [8.39, 7.76, 8.5], [5.26, 7.84, 9.27], [0.2, 7.0, 8.28], [10.37, 1.78, 2.63], [9.15, 4.97, 9.08], [1.73, 6.11, 5.98], [4.34, 7.46, 6.26], [3.27, 1.07, 5.77], [8.16, 0.14, 5.21], [3.37, 2.27, 0.29], [10.27, 8.63, 6.12], [8.24, 3.38, 6.36], [5.34, 10.05, 6.51], [0.77, 6.67, 3.36], [4.19, 3.59, 4.02], [4.16, 10.36, 1.49], [7.09, 2.95, 3.72], [1.42, 3.81, 4.21], [7.36, 0.4, 2.16], [3.27, 5.99, 3.97], [2.0, 1.64, 7.96], [6.85, 3.0, 9.36], [4.6, 1.78, 8.74], [8.47, 3.23, 1.13], [0.49, 4.08, 7.2], [4.96, 0.94, 3.61], [10.35, 10.59, 7.67], [3.41, 4.08, 6.88], [2.36, 1.24, 2.78], [0.89, 9.73, 1.61], [9.17, 5.84, 6.08], [6.22, 8.91, 0.98], [4.72, 4.74, 9.9], [8.37, 8.07, 2.29], [9.55, 2.4, 8.86], [3.11, 7.86, 0.66], [5.7, 9.19, 4.05], [9.38, 0.09, 0.08], [5.57, 2.48, 1.31], [2.26, 9.2, 7.0], [0.58, 4.36, 1.51], [9.33, 4.62, 3.71], [6.26, 5.8, 7.62], [7.34, 7.95, 5.95]], "Zn": [[5.6, 0.09, 8.34], [5.0, 5.18, 3.23], [7.11, 2.27, 7.51], [0.08, 5.6, 4.9], [2.75, 0.79, 9.65], [4.4, 5.28, 8.13], [2.49, 9.87, 2.64], [4.03, 6.06, 0.45], [10.04, 7.28, 2.31], [8.32, 9.68, 1.22]]}}, "density": {"method": "The volume that VASP's r²SCAN+rVV10 gave after the learned potential's quench.", "known_error": "It was 4% from the measured density (root mean square) in 45 oxide glasses and dense films.", "g_per_cm3": 5.23}, "thermal_conductivity": {"method": "Calculated by the harmonic theory of Allen and Feldman, in r²SCAN+rVV10 without spin, by our plane-wave PAW DFT code. That relaxed the cell's atoms again at its volume, to 0.003 eV/Å, and found its force constants by perturbation theory, at 500 eV and Γ. They were interpolated to 4×4×4 wavevectors, with the long-ranged forces of the Born charges. A mode's diffusivity sums its couplings to the others by the heat flux, and we gave that sum's delta function a Gaussian's standard deviation of 1.1 meV, which is four spacings of the lower half of the modes. The modes have Bose–Einstein statistics, and the structure is frozen at every temperature. Anharmonicity, the long free paths of sound waves, any electrons' heat and a film's interfaces are left out.", "known_error": "It usually reads low, and it failed its check on films. For about 55 bulk oxide glasses at room temperature, it gave a median 0.8 of the measured value, and 0.65 to 1.1 for eight in ten. About a quarter of those were measured as diffusivities, which we multiplied by our own heat capacities. For 19 oxide and nitride films the median was 0.8 too, but that range was 0.5 to 1.6, and it predicted the changes between one laboratory's films no better than assuming none. In–Zn and In–Ga–Zn oxides read 0.45 to 0.75, and no oxide of Hf or Zr could be checked. Other temperatures are nearly unchecked, and the cold values can be much lower still, as Si₃N₄'s was at 100 K.", "cautions": ["Some of these results are doubtful; see the notes after them."], "at_300_k_w_per_m_k": 0.844, "along_x_y_and_z_at_300_k_w_per_m_k": [0.934, 0.769, 0.83], "by_temperature_w_per_m_k": {"100 K": 0.477, "150 K": 0.63, "200 K": 0.729, "250 K": 0.797, "300 K": 0.844, "400 K": 0.903, "500 K": 0.935, "600 K": 0.954}, "notes_on_the_results": {"cautions": ["In this cell, the Bragg reflections are near or over our limit for a glass, so there may be some crystalline order."]}}, "dielectric_response": {"method": "Perturbation theory in r²SCAN+rVV10 by our DFT code, on a shifted 2×2×2 mesh, with the ions' part from the harmonic modes at Γ. One soft mode can dominate that part in a cell.", "known_error": "These weren't themselves checked against measurements. In 356 oxide cells both constants were a median 2% above those of a method in VASP, whose static constant erred by about 25% against measured oxides. That one was 1.6 to 1.8 times too high for five of nine films with much La or Zr, and only 0.4 to 0.6 of the four highest measured constants, those of Nb₂O₅, SrTa₂O₆, LaLuO₃ and a bismuth borate.", "electronic_dielectric_constant": 3.62, "static_dielectric_constant": 10.7, "mean_born_charges_e": {"Ga": 2.9, "O": -1.97, "Zn": 2.13}}, "run_times": ["r²SCAN+rVV10 relaxation, perturbation theory with a field and Allen–Feldman sums in our DFT code (100 atoms): 569 s on 16 vCPUs (AMD EPYC)."]}